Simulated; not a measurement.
{"formula": "TlInPaBr6", "space_group": "P-31c", "property": "magnetic ordering temperature, exchange couplings and magnons", "method": {"name": "r²SCAN+rVV10 fit to collinear orders' energies, with a classical Monte Carlo", "program": "The DFT code and UppASD 6.0.2", "known_error": "Our tests had too few crystals with such spins to give its error."}, "notes": ["These values belong to the calculated collinear order, which may well not be the real one, and another order would have others.", "The couplings are from the energies of collinear orders, with the relaxed crystal held. 9 runs were made, in cells of up to 36 atoms. The k-meshes have 9 to 18 points.", "The Curie–Weiss temperature is much rougher than an ordering temperature, and can have the wrong sign where couplings compete.", "With the same couplings, quantum spins S would have mean-field and Curie–Weiss temperatures (S + 1)/S times as large as these classical ones.", "The remaining notes are on the crystal's structure and ground state.", "Few compounds of Pa have been made, so a missing competing phase is likelier than usual.", "A partly filled 5f shell has several states in r²SCAN, and a calculation can end in one that is up to 0.1 eV per atom above the lowest, with another gap and another ranking of the magnetic orders.", "r²SCAN puts the filled 5f levels of protactinium too high and the empty ones too low, so the real gap may be much wider than r²SCAN's, as it was by 1.5 to 2 eV in our tests of three dioxides.", "With spin–orbit coupling a gap in r²SCAN+rVV10 is usually too narrow, so it needn't be nearer the real one than the gap without.", "r²SCAN+rVV10 can choose the wrong magnetic order, or give one to a crystal that really has none."], "caution": "Some of these results are doubtful; see the notes after them.", "values": {"curie_temperature_K": null}, "structure": {"cell": {"a": 8.001, "c": 12.547}, "sites": [["Tl", "2b", 0, 0, 0], ["In", "2c", "1/3", "2/3", 0.25], ["Pa", "2d", "2/3", "1/3", 0.25], ["Br", "12i", 0.0412, 0.3804, 0.6236]], "relaxed_in": "r²SCAN+rVV10", "starting_structure": "a calculated one from the Alexandria database"}, "ground_state": {"method": "r²SCAN+rVV10", "program": "dft", "energy_above_hull_meV_per_atom": 44, "magnetic_order": "ferromagnetic", "kind_of_order_is_decided_in_this_method": false}, "notes_on_the_results": {"notes": ["The fit is too poor for any of the figures below to be given as a value. Such a misfit comes from couplings of more than two spins, from orbitals that are filled differently in different orders, or from longer couplings than could be fitted.", "They are fitted to E = −Σ J e·e over pairs of unit vectors, so a positive J favours parallel spins. There are 2 couplings, out to 8.0 Å, which take in those of longer bonds. Of the couplings, 1 is too small to tell from none, and taken as none. The fit misses the energies by 0.02 meV per spin, where those energies span 0.09 meV per spin. The spins are Pa 1.0 μB, by the orders' net moments. Spin–orbit coupling is left out, and the functional describes the f moments of Pa badly, so what follows may be far from the truth.", "The chief couplings in meV, each with the first atom's number of such neighbours: Pa–Pa −0.01 (6 at 7.79 Å).", "All of one atom's couplings add up to: Pa −0.08 meV.", "Cooled in UppASD, the model ends in another collinear order, 0.08 meV per spin below this order. In that state the Pa–Pa pairs at 7.79 Å that are parallel in this order have a mean cosine of −1.00.", "In a classical Monte Carlo (UppASD) the cooled state orders at 0.21 K, against 0.29 K in mean field. That state isn't the collinear order that was calculated. The Curie–Weiss temperature is −0.29 K for these classical spins.", "The remaining notes are on the crystal's structure and ground state.", "The ground state's moments on protactinium are the spins alone, without the orbital moments that spin–orbit coupling brings. The real moments on protactinium, and their order, may be quite different, or they may vanish.", "The magnetic order is undecided, since the lowest states are too close to rank with confidence. The spins lie 7.8 Å or more apart and hardly couple, so they would be paramagnetic at all but the lowest temperatures."]}, "run_times": {"this_property": ["r²SCAN+rVV10 single point, 2 runs (18 atoms, 18 k-points, spin-polarised): 26 to 37 s each on 4 vCPUs (Intel Xeon).", "r²SCAN+rVV10 single point, 7 runs (36 atoms, spin-polarised): from 8 s (9 k-points) to 33 s (12 k-points) on 16 vCPUs, summing to 2.0 min.", "UppASD, classical Heisenberg Monte Carlo temperature scan with the model's ground state (2 spins and 6 couplings per cell, supercells of some thousands of spins): 23 s on 16 vCPUs (AMD EPYC).", "Together these used 42 vCPU-minutes."]}}